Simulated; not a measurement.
{"formula": "Nb2Ni3Al", "space_group": "P6_3/mmc", "property": "magnetic ground state among collinear orders", "method": {"name": "r²SCAN", "program": "dft", "known_error": "On metals of V to Ni other than oxides and halides in our tests, it told rightly whether a magnet has a net moment or is an antiferromagnet in 82 of 96, made strong magnets' net moments 14% too large on average, and gave moments to 13 of 22 that have no magnetic order. Its competing phases and elements may have used any of our builds. Put on one zero, their energies agreed within 0.13 meV per atom in nine of ten, but about one magnetic run in fifty ended in another state."}, "notes": ["The moments are spins alone, and a site's is that within a sphere whose radius is about 0.4 of its atom's shortest bond.", "The polarisation is averaged over about 0.1 eV.", "Moments that are too large can reverse the polarisation's sign, as they do in iron.", "In our tests r²SCAN made most magnetic metals' net moments too large, a few by over half. A weak moment can be several times too large, and even a large one may not be real."], "caution": "Some of these results are doubtful; see the notes after them.", "structure": {"cell": {"a": 4.891, "c": 7.734}, "sites": [["Nb", "4f", "1/3", "2/3", 0.0658], ["Ni", "6h", 0.8289, 0.6578, 0.25], ["Al", "2a", 0, 0, 0]], "relaxed_in": "r²SCAN", "starting_structure": "a calculated one from the Alexandria database"}, "values": {"magnetic_order": "ferromagnetic", "kind_of_order_is_decided_in_this_method": true, "net_moment_μB_per_formula_unit": 2.53, "magnetisation_T": 0.37, "site_moments_μB": {"Nb": 0.55, "Ni": 0.4}, "spin_polarisation_at_fermi_level_percent": 46, "list_of_orders": [{"order": "parallel spins", "energy_meV_per_magnetic_atom": 0}, {"order": "spins opposed in all of the Nb–Ni pairs at 2.80 Å and all of the Nb–Nb pairs at 3.00 Å (0.4 μB on Nb and 0.2 μB on Ni)", "energy_meV_per_magnetic_atom": 10.3}, {"order": "spins opposed in none of the Nb–Ni pairs at 2.80 Å and 1/3 of the Nb–Nb pairs at 3.00 Å (0.4 μB on Nb and 0.2 μB on only 1/3 of the Ni)", "energy_meV_per_magnetic_atom": 11.9}]}, "ground_state": {"method": "r²SCAN", "program": "dft", "energy_above_hull_meV_per_atom": 17}, "notes_on_the_results": {"notes": ["By their coarse meshes of k-points, the list's energies can be several meV off.", "This is the lowest state found from 11 collinear starts. The list's distances and energies, per Nb or Ni atom, are from rougher runs with fewer k-points, on the structure relaxed from parallel spins. With the two compared states relaxed and with the full k-points, the best other state lies 10.8 meV per Nb or Ni atom higher. The list leaves out further states, from +13.5 up."]}}